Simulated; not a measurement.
{"formula": "NaCaCoF6", "space_group": "C2", "property": "Bader charges", "method": {"name": "r²SCAN+U (U = 2.3 eV on Co), with Bader's analysis of the density", "program": "our DFT code", "known_error": "In our tests on over 100 crystals, our DFT code's and VASP's mean charges of an element differed by 0.01 e in the median, and by about 0.3 e at most, in perchlorates, where our DFT code's match a calculation with all the electrons."}, "notes": ["A Bader charge is not an oxidation state: in a salt it's usually smaller, and in an alloy it also counts how the atoms share the space.", "Our own script averages the atoms' charges, and gives any maximum of the density on a bond between two like atoms of a non-metal or metalloid to those atoms.", "The remaining notes are on the crystal's structure and ground state.", "In our tests on five chlorides and bromides, the gap in r²SCAN with a U was up to 1.5 eV too narrow. We have tested no fluoride, whose gap may be several eV too narrow.", "r²SCAN+U can choose the wrong magnetic order, or give one to a crystal that really has none.", "With a U, an order of the d orbitals can distort a crystal far more than it really does."], "caution": "The crystal's structure or ground state is in some doubt; see the notes after the results.", "structure": {"cell": {"a": 15.774, "b": 9.018, "c": 5.148, "beta": 90.07}, "sites": [["Na", "2a", 0, 0, 0], ["Na", "4c", 0.144, 0.5673, 0.0026], ["Ca", "2b", 0, 0.3346, 0.5], ["Ca", "4c", 0.1853, 0.8968, 0.5001], ["Co", "2b", 0, 0.7101, 0.5], ["Co", "4c", 0.1671, 0.2106, 0.995], ["F", "4c", 0.0431, 0.5497, 0.2973], ["F", "4c", 0.0572, 0.8562, 0.2966], ["F", "4c", 0.0675, 0.1916, 0.2133], ["F", "4c", 0.1016, 0.7286, 0.7111], ["F", "4c", 0.1122, 0.354, 0.7796], ["F", "4c", 0.1209, 0.0606, 0.7752], ["F", "4c", 0.2083, 0.3672, 0.2119], ["F", "4c", 0.2255, 0.073, 0.2111], ["F", "4c", 0.233, 0.7206, 0.2244]], "relaxed_in": "r²SCAN+U (U = 2.3 eV on Co)", "starting_structure": "a guess, made by putting other elements into another crystal's structure, and relaxing or resizing it with learned potentials"}, "values": {"mean_charges_e": {"Na": 0.91, "Ca": 1.71, "Co": 2.0, "F": -0.77}, "mean_basin_volumes_Å3": {"Na": 8.0, "Ca": 12.2, "Co": 7.2, "F": 15.7}}, "ground_state": {"method": "r²SCAN+U", "program": "our DFT code", "energy_above_hull_meV_per_atom": 20, "magnetic_order": "ferrimagnetic", "kind_of_order_is_decided_in_this_method": false}, "notes_on_the_results": {"notes": ["The remaining notes are on the crystal's structure and ground state.", "The crystal's relaxation began in space group P321 with 27 atoms in the primitive cell, and didn't keep that symmetry.", "The magnetic order is undecided, since the lowest states are too close to rank with confidence."]}, "run_times": {"this_property": ["Our DFT code, r²SCAN+U single point with Bader charges (27 atoms, 112 k-points, spin-polarised): 2.2 min on 16 vCPUs (Intel Xeon)."]}}